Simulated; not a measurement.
{"formula": "Ca2SbSe", "space_group": "C2/m", "property": "Mössbauer parameters", "of": {"nucleus": "121Sb"}, "method": {"name": "r²SCAN+rVV10", "program": "dft", "known_error": "In our tests its isomer shifts missed 16 measured ones by 0.5 mm/s on average, and its quadrupole couplings missed 83 measured ones of various elements, three of them Sb's, by 10% in the median."}, "notes": ["The parameters are for atoms at rest. Velocities are for the γ ray of 37.13 keV. The coupling is eQVzz, for the ground level's tabulated quadrupole moment Q of −543 mb (Stone, IAEA, INDC(NDS)-0833, 2021).", "The isomer shift is against InSb, from the density at the nucleus by a straight line that is fitted to the measured shifts of 16 sites. In our tests that line put InSb itself at +0.47 mm/s, and not at zero. How well it ranks similar crystals hasn't been tested.", "Spin–orbit coupling is left out, which can move the gradients at and beside Sb. In our tests it moved some heavy elements' by next to nothing, and Bi's in Bi₂Se₃ by over half."], "values": {"sites": {"Sb": {"isomer_shift_mm_per_s": -0.12, "quadrupole_coupling_mm_per_s": 13.63, "Vzz_1e21_V_per_m2": -31.1, "asymmetry": 0.64, "Vzz_axis": "at 47° to its shortest bond (to Ca)"}}}, "structure": {"cell": {"a": 6.948, "b": 4.24, "c": 8.122, "beta": 108.05}, "sites": [["Ca", "4i", 0.2431, 0, 0.7222], ["Sb", "2a", 0, 0, 0], ["Se", "2d", 0, 0.5, 0.5]], "relaxed_in": "r²SCAN+rVV10", "starting_structure": "a calculated one from the Alexandria database"}, "ground_state": {"method": "r²SCAN+rVV10", "program": "dft", "energy_above_hull_meV_per_atom": 109, "magnetic_order": "none"}, "notes_on_the_results": {"notes": ["By Löwdin's projections, Sb's valence shell holds 1.66 s and 3.91 p electrons, of which the p orbital along the axis of Vzz holds 1.51 electrons, and the two across it 1.20 each on average. These counts move charge from anions to cations, so they compare only between sites with like neighbours, and to about 0.03 electron. In our tests such counts followed large changes of a gradient, but not always those of about 10%. In a few test crystals an s electron was worth about −19 mm/s of shift, and a p electron +1."]}, "run_times": {"this_property": ["r²SCAN+rVV10 single point with electric field gradients, 2 runs (4 atoms): 16 s (3,600 k-points) and 39 s (9,408 k-points) on 16 vCPUs (AMD EPYC).", "r²SCAN+rVV10 single point (4 atoms, 1,792 k-points): 16 s on 16 vCPUs (AMD EPYC).", "Together these used 19 vCPU-minutes."]}}